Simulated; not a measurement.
{"formula": "BrCl", "space_group": "Cmcm", "property": "lattice thermal conductivity", "of": {"temperature_K": 600}, "method": {"name": "the phonons' Boltzmann equation by relaxation times, with three-phonon and isotope scattering, and wave-like tunnelling between branches, on forces from r²SCAN+rVV10", "program": "The DFT code and phono3py 4.13, with our own scripts for the force constants", "known_error": "In our tests near 300 K, some in PBEsol, crystals that were too anharmonic for this method or had imaginary modes came out at 0.3 to 4 times the measured value."}, "notes": ["Br and Cl are ordered here on sites with like surroundings, over which a real sample may mix them at random. The conductivity is the ordered model's. Scattering by disorder is left out, so the disordered alloy's may be several times lower, above all where it mixes unlike masses.", "Wavevectors q are in the reciprocal axes of the conventional cell.", "The remaining notes are on the crystal's structure and ground state.", "The gap of a halide in r²SCAN+rVV10 is typically 25 to 35% too narrow, by our tests."], "caution": "Some of these results are doubtful; see the notes after them.", "structure": {"cell": {"a": 6.391, "b": 4.568, "c": 7.703}, "sites": [["Br", "4a", 0, 0, 0], ["Cl", "4c", 0, 0.3131, 0.25]], "relaxed_in": "r²SCAN+rVV10", "starting_structure": "a calculated one from the Materials Project"}, "values": {"conductivity_W_per_m_K": null}, "ground_state": {"method": "r²SCAN+rVV10", "program": "dft", "energy_above_hull_meV_per_atom": 0, "magnetic_order": "none"}, "notes_on_the_results": {"notes": ["The conductivity isn't settled, since the fitted force constants give imaginary phonons, among them a long sound wave of 12i cm⁻¹ at q = (0, 3/17, 0) (in the Brillouin zone of Cmcm), with 92% of its kinetic energy on Br, so the crystal may be unstable at 0 K in this method, though the error from the fit or the k-points can be as large in a soft mode.", "With the imaginary modes simply left out, phono3py gives 1.1 W/(m K) at 600 K, as a mean over directions, with principal values from 0.25 to 2.5. That is by relaxation times and tunnelling, and without four-phonon scattering. It may be far off, and counts as no value. In our test in DFT, five real crystals with modes of up to 110i cm⁻¹ came out at 0.3 to 1.9 times their measured conductivities.", "A separate calculation of its harmonic spectrum, by frozen waves, found no imaginary mode at its own wavevectors.", "The remaining notes are on the crystal's structure and ground state.", "The crystal's relaxation began in space group Cmc2_1 with 4 atoms in the primitive cell, and ended within 0.03 Å of the higher symmetry of space group Cmcm."]}, "run_times": {"this_property": ["Drawing of randomly displaced supercells: 1 s on 4 vCPUs (AMD EPYC).", "r²SCAN+rVV10 single point, 74 runs: from 6 s (32 atoms, 2×2×2 k-mesh) to 15 s (32 atoms, 3×3×3 k-mesh) on 16 vCPUs (AMD EPYC), summing to 9.6 min.", "r²SCAN+rVV10 single point, 58 runs: from 9 s (16 atoms, 18 k-points) to 24 s (28 atoms, 2×2×2 k-mesh) on 4 vCPUs (AMD EPYC), summing to 13 min.", "r²SCAN DFPT permittivity and Born charges with their ground state (4 atoms, 144 k-points, further k-points of its own for the field's response): 16 s on 4 vCPUs (AMD EPYC).", "phono3py, harmonic phonons, after a fit of force constants to given forces (4 atoms, 3,978 q-points): 9 s on 16 vCPUs (Intel Xeon).", "phono3py, phonon Boltzmann transport by relaxation times with three-phonon scattering, after a fit of force constants to given forces (4 atoms, 3,978 q-points): 5.4 min on 16 vCPUs (Intel Xeon).", "Together these used 5.0 vCPU-hours."]}}